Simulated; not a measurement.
{"formula": "TaFe4Ir", "space_group": "F-43m", "property": "magnetocrystalline anisotropy and orbital moments", "method": {"name": "r²SCAN with spin–orbit coupling, by second variation with a local stand-in for r²SCAN's exchange–correlation kernel in the spins' response", "program": "dft", "known_error": "We haven't tested its orbital moments against measurements."}, "notes": ["Orbital moments are means over a site's atoms, within atomic spheres, in second variation, and positive where parallel to the atom's spin.", "The finest k-mesh has 512 points, with 55 empty bands and a smearing of 0.1 eV.", "The remaining notes are on the crystal's structure and ground state.", "r²SCAN puts the magnetic metals Cr, Fe and Co too low in energy beside many of their compounds, so one that has been made can seem unstable, most of all where that element is among its competing phases.", "r²SCAN can give a metal moments that are too large, or that the real one lacks, and can choose the wrong order."], "values": {"anisotropy_constant_MJ_per_m3": null, "spin_magnetisation_T": 1.51, "orbital_moments_μB": {"spins along a": {"Ta": -0.07, "Fe": 0.103, "Ir": 0.138}}}, "structure": {"cell": {"a": 6.765}, "sites": [["Ta", "4a", 0, 0, 0], ["Fe", "16e", 0.6249, 0.6249, 0.6249], ["Ir", "4c", 0.25, 0.25, 0.25]], "relaxed_in": "r²SCAN", "starting_structure": "a calculated one from the Alexandria database"}, "ground_state": {"method": "r²SCAN", "program": "dft", "energy_above_hull_meV_per_atom": 63, "magnetic_order": "ferrimagnetic"}, "notes_on_the_results": {"notes": ["Spin–orbit coupling is added to the collinear state by second variation. In r²SCAN the spin moments within atomic spheres are Ta −0.50, Fe 2.61, Ir 0.63 μB.", "The crystal and its order are cubic, so to second order in the coupling no direction is favoured. The fourth-order constant that is left isn't calculated. In a metal it is usually some hundredths of a MJ/m³, but can be much more where an atom has a large orbital moment."]}, "run_times": {"this_property": ["r²SCAN single point with force-theorem magnetic anisotropy (6 atoms, 8×8×8 k-mesh, spin-polarised): 36 s on 4 vCPUs (AMD EPYC)."]}}